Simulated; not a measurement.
{"formula": "CaMg3Au4", "space_group": "P4/mmm", "property": "plasma frequency and Fermi velocity", "method": {"name": "r²SCAN", "program": "The DFT code and BoltzTraP2 26.3.1", "known_error": "In our tests on 28 metals, its plasma frequencies missed the measured ones by 13% in the median and were mostly too high, most of all in the magnets Fe and FeSn, at 1.7 and 2.6 times the measured."}, "notes": ["BoltzTraP2 interpolated the bands from 144 irreducible k-points. The sums over the Fermi surface are at 300 K, without spin–orbit coupling. The plasma frequency is Drude's, unscreened. All electrons are taken to have one mean free path λ, which isn't calculated. Correlations that make electrons heavier are left out."], "values": {"plasma_frequency_eV": 7.03, "rms_fermi_velocity_1e5_m_per_s": 10.8, "resistivity_times_mean_free_path_1e-16_ohm_m2": 11.2, "lowest_plasma_frequency_eV": 6.9, "highest_plasma_frequency_eV": 7.1, "resistivity_times_mean_free_path_along_best_axis_1e-16_ohm_m2": 11.1, "resistivity_times_mean_free_path_along_worst_axis_1e-16_ohm_m2": 11.4}, "structure": {"cell": {"a": 4.753, "c": 6.765}, "sites": [["Ca", "1a", 0, 0, 0], ["Mg", "1b", 0, 0, 0.5], ["Mg", "1c", 0.5, 0.5, 0], ["Mg", "1d", 0.5, 0.5, 0.5], ["Au", "4i", 0, 0.5, 0.2721]], "relaxed_in": "r²SCAN", "starting_structure": "a calculated one from the Alexandria database"}, "ground_state": {"method": "r²SCAN", "program": "dft", "energy_above_hull_meV_per_atom": 38, "magnetic_order": "none"}, "notes_on_the_results": {"notes": ["The plasma frequency is 7.10 eV in the ab plane and 6.90 along c, with a root mean square of 7.03. On their own k-mesh, these sums have 0.31 states per eV and atom at the Fermi level.", "The resistivity times λ is 11.1 × 10⁻¹⁶ Ω m² in the ab plane and 11.4 along c, with a harmonic mean of 11.2."]}, "run_times": {"this_property": ["r²SCAN single point with band energies, 2 runs (8 atoms, 256 k-points): 16 s (bands at 144 k-points) and 23 s (bands at 60 k-points) on 4 vCPUs (AMD EPYC).", "r²SCAN single point with band energies (8 atoms, 256 k-points, bands at 320 k-points): 10 s on 16 vCPUs (AMD EPYC).", "BoltzTraP2, band interpolation and Boltzmann transport, 2 runs (8 atoms, 6 bands): 17 s (60 irreducible k-points) and 17 s (144 irreducible k-points) on 4 vCPUs (AMD EPYC).", "Together these used 7.5 vCPU-minutes."]}}